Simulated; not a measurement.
{"formula": "InGeSe3", "space_group": "P-31m", "property": "vacancy", "of": {"defect": "In vacancy", "ends_as": "Se on In's site beside a vacancy of Se", "charge": 0}, "method": {"name": "r²SCAN+rVV10 supercell, relaxed in a fixed cell", "program": "dft", "known_error": "In 25 pure metals the vacancy's energy was 0.3 eV from the measured one on average and up to 1.1 eV off, and five vacancies other than O's in compounds with a gap were 0.2 to 1.1 eV too low; no alloy or metallic compound was checked, and of magnetic compounds only two oxides, whose O vacancies were 0.3 and 0.9 eV too high."}, "notes": ["It is in a supercell of 60 atoms that repeats every 11.4 Å.", "In the compound the chemical potential of In is at most its element's, and wherever it is lower, the vacancy costs less by as much.", "Only the neutral defect was calculated, though in a crystal with a gap a charged one may cost less."], "caution": "The crystal's structure or ground state is in some doubt; see the notes after the results.", "structure": {"cell": {"a": 6.6, "c": 6.79}, "sites": [["In", "2c", "1/3", "2/3", 0], ["Ge", "2e", 0, 0, 0.174], ["Se", "6k", 0.3459, 0, 0.2621]], "relaxed_in": "r²SCAN+rVV10", "starting_structure": "a calculated one, made by putting other elements into a structure from the Materials Project or the Crystallography Open Database and relaxing it with the learned potential PET-OMat"}, "values": {"formation_energy_with_its_atom_put_in_its_element_eV": 4.18, "the_same_with_no_atom_moved_eV": 4.79, "element_as": "fcc In (space group Fm-3m)", "change_of_net_moment_muB": 1.0}, "ground_state": {"method": "r²SCAN+rVV10", "program": "dft", "energy_above_hull_meV_per_atom": 0, "magnetic_order": "none"}, "notes_on_the_results": {"notes": ["Relaxing moves the nearest atoms: 6 Se by between 2.72 Å inwards and 0.18 Å outwards. One Se atom moves into the empty site and leaves its own, so the defect is an antisite beside a vacancy of Se. The distances that shorten by 0.4 Å or more, to under 3.6 Å, are 2 Se–Se from 3.74 to 2.69 Å, 1 Se–Se from 4.23 to 2.68 Å, 1 Se–Se from 4.10 to 2.79 Å and 1 Se–Se from 5.59 to 3.04 Å.", "The crystal's gap in r²SCAN+rVV10 is 1.03 eV, and the vacancy leaves 1.0 empty states in it, about 0.7 eV above the valence band. Its filled levels lie up to about 0.1 eV above the valence band.", "A learned potential (PET-OMat) gave DFT its first guess. It also pushed the atoms around this vacancy to look for other minima, and the lowest that it reached in that way led DFT to a higher form. Four further starting structures for DFT had a new bond between two of the vacancy's anions, or one anion moved into the empty site. One of the second kind gave the lowest form. Also relaxed: the same site from a pushed guess, 0.09 eV higher (its largest move is Se's 0.96 Å and its shortest new contact is Se–Se at 2.38 Å); the same site from its first guess, 0.41 eV higher (its largest move is In's 0.16 Å); the same site from a starting structure with bonded anions, 0.96 eV higher (its largest move is Se's 0.87 Å and its shortest new contact is Se–Se at 2.51 Å).", "The remaining notes are on the crystal's structure and ground state.", "At its size, the gap in r²SCAN+rVV10 is typically 20 to 40% too narrow, by our tests, and can be under half the real one."]}, "run_times": {"this_property": ["The learned potential PET-OMat, relaxations of a supercell with a vacancy (59 atoms, 1 defect position): 35 s on 16 vCPUs (AMD EPYC).", "r²SCAN+rVV10 relaxation in a fixed cell, 9 runs (9 k-points): from 61 s to 2.3 min (both of those: 59 atoms, spin-polarised, 4 steps) on 16 vCPUs, summing to 13 min.", "r²SCAN+rVV10 relaxation in a fixed cell, 4 runs (59 atoms, 9 k-points): from 6 s (6 steps) to 11 s (spin-polarised, 8 steps) on one H100 GPU, summing to 30 s.", "r²SCAN+rVV10 single point, 7 runs (59 atoms, spin-polarised): from 5 s (9 k-points) to 7 s (18 k-points) on one H100 GPU, summing to 39 s.", "r²SCAN+rVV10 single point, 10 runs (59 atoms, spin-polarised): from 41 s to 3.2 min (both of those: 9 k-points) on 16 vCPUs, summing to 15 min.", "r²SCAN+rVV10 single point, 5 runs: from 14 s (10 atoms, 108 k-points) to 7.9 min (59 atoms, 9 k-points, spin-polarised) on 4 vCPUs (Intel Xeon), summing to 17 min.", "Together these used 8.8 vCPU-hours and 69 s of an H100.", "Its runs, timed or not, include those on the perfect crystal, but not any shared ones behind its element's energy."]}}